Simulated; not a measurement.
{"formula": "Ca3Ni2Si4", "space_group": "C2/m", "property": "orbital make-up of the electronic states", "method": {"name": "r²SCAN, with Löwdin's projections of the states", "program": "our DFT code", "known_error": "In our tests on 61 crystals, our DFT code and VASP agreed within 0.05 eV on a centre and 1 point on a share nine times in ten, but another choice of orbitals often changes a share by 10 to 60% of itself, and typically moves a centre by 0.1 eV, or by 0.3 for an early metal's d and 0.7 for a metal's p."}, "notes": ["Our DFT code projects the states on free atoms' orbitals, made orthogonal by Löwdin's method, and our own script averages over energy, so counts and shares are approximate.", "A shell's centre is the mean energy of the middle 80% of its filled states, over all its element's atoms, and its marks are the means around their 10% and 90% points. Its count includes its share of the bonds, so a formally empty shell has one too.", "Energies are from the Fermi level, and states are counted down to −12 eV, or −17 for Si 3p. A shell may have gaps between its marks, so its centre is a mean and needn't be a level. Weight in a distant band can pull a mark far out, and the centre too.", "Densities of states are of both spins, and are converged to about 5%, except beside narrow peaks and in dips. Those at the Fermi level are averaged over about 0.1 eV, so beside a steep edge they take in its tail.", "The rest of the states lies in shells that aren't named, such as most elements' outer s, or in no orbital, as between the atoms. Most metals' empty p shells aren't projected on, so their neighbours' counts and shares take in part of that weight.", "The empty d shell of Ca is projected on for the shares, and not for the counts.", "The d shell of Ca is wide enough to take in part of the neighbours' states, so its weight at the Fermi level can be too high."], "caution": "The crystal's structure or ground state is in some doubt; see the notes after the results.", "values": {"filled_shells": {"Ni 3d": {"electrons_per_atom": 9.0, "centre_eV": -2.34, "lower_mark_eV": -3.7, "upper_mark_eV": -1.2}, "Si 3p": {"electrons_per_atom": 3.4, "centre_eV": -3.12, "lower_mark_eV": -6.5, "upper_mark_eV": -0.8}}, "states_at_the_fermi_level_per_eV_per_atom": 0.44, "mean_states_per_eV_per_atom_in_ranges_from_the_fermi_level": {"−1.5 to 0 eV": 0.51, "−0.3 to 0 eV": 0.45, "0 to 0.3 eV": 0.47, "0 to 1.5 eV": 0.41}, "shares_at_the_fermi_level_percent": {"Si 3p": 38, "Ca 3d": 25, "Ni 3d": 25, "the rest": 13}, "states_at_the_fermi_level_per_eV_per_atom_of_its_element": {"Ca 3d": 0.32, "Ni 3d": 0.48, "Si 3p": 0.37}}, "structure": {"cell": {"a": 10.918, "b": 3.862, "c": 8.576, "beta": 109.73}, "sites": [["Ca", "2a", 0, 0, 0], ["Ca", "4i", 0.399, 0, 0.316], ["Ni", "4i", 0.3194, 0, 0.6944], ["Si", "4i", 0.1595, 0, 0.4318], ["Si", "4i", 0.2768, 0, 0.9341]], "relaxed_in": "r²SCAN", "starting_structure": "a calculated one from the Alexandria database"}, "ground_state": {"method": "r²SCAN", "program": "our DFT code", "energy_above_hull_meV_per_atom": 68, "magnetic_order": "none"}, "notes_on_the_results": {"notes": ["Within 1.5 eV of the Fermi level the density of states, per eV and atom and averaged over about 0.1 eV, is highest (0.75) at the lower end of that range. Within 1.5 eV of the Fermi level it is lowest (0.34) at +0.55 eV.", "The remaining notes are on the crystal's structure and ground state.", "The crystal's relaxation moved far from the starting structure.", "Another structure of this formula, one from Alexandria in space group C2/m too but with its atoms arranged differently, lies 25 meV per atom below the crystal."]}, "run_times": {"this_property": ["Our DFT code, r²SCAN single point with density of states, 2 runs (9 atoms, 500 k-points, 2,592-point k-mesh for the density of states): 42 to 50 s each on 16 vCPUs (Intel Xeon).", "Of these, the runs added for the analysis of the shells (methods run: r²SCAN) used 13 vCPU-minutes.", "Of these, the runs added for the analysis of the Fermi level (methods run: r²SCAN) used 11 vCPU-minutes.", "A calculation may also rest on runs that weren't added for it."]}}